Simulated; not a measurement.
{"formula": "PrFe4As12", "space_group": "Im-3", "property": "relaxed structure and formation energy", "method": {"name": "r²SCAN", "program": "our DFT code", "known_error": "On magnetic metals in our tests, it missed measured formation enthalpies by 0.08 eV per atom and volumes by 2% on average. Its competing phases and elements may have used any of our builds. Put on one zero, their energies agreed within 0.13 meV per atom in nine of ten, but about one magnetic run in fifty ended in another state."}, "notes": ["A learned potential took the relaxation's first steps, and DFT finished it. No distortion of lower symmetry was looked for, except any that an order of spins or orbitals brings, so the crystal may be unstable against one.", "The hull is built from a list of measured and predicted phases of these elements, in the same method. Most of those were relaxed by a learned potential and then loosely by DFT, which in a few left the potential's cell as it was.", "The states at the Fermi level are averaged over about 0.1 eV.", "Our list of phases has no other structure of this formula, so none was compared.", "Pr is calculated as trivalent, with its 4f electrons held in the core, so their moment and levels are left out. Its PAW file is pslibrary's, regenerated with an added f projector that was set by agreement with VASP.", "Holding 4f in the core leaves false steps in formation energy from one lanthanide to the next. The energy above the hull mostly cancels these steps. r²SCAN puts the magnetic metals Cr, Fe and Co too low in energy beside many of their compounds, so one that has been made can seem unstable, most of all where that element is among its competing phases. In our tests, the formation energies of CoSb, Co₂P, Zr₂Co, HfCo₂, FeGe, FeSi and Cr₃Si lay about 0.1 to 0.2 eV per atom above measured ones, but those of Pt's alloys with Cr or Fe (CrPt₃, FePt, FePt₃ and Fe₃Pt) lay about as far below. A frozen 4f shell overstates the lanthanides' contraction."], "caution": "Some of these results are doubtful; see the notes after them.", "values": {"formation_energy_eV_per_atom": -0.305, "energy_above_hull_meV_per_atom": 0, "band_gap_eV": 0.0, "states_at_fermi_level_per_eV_per_atom": 0.33, "unenhanced_sommerfeld_coefficient_mJ_per_K2_per_mol_of_atoms": 0.78, "density_g_per_cm3": 7.33, "volume_Å3_per_atom": 16.85, "magnetic_order_without_4f_moments": "ferromagnetic", "kind_of_order_is_decided_in_this_method": false, "net_moment_without_4f_moments_μB_per_formula_unit": 0.95, "dimensions_of_bonding": 3, "is_polar": false, "nearest_neighbours_Å": {"Fe–As": 2.35, "Pr–As": 3.13}, "neighbours": {"Pr": "12 As at 3.13 Å [distorted PrAs₁₂ icosahedron]", "Fe": "6 As at 2.35 Å [FeAs₆ octahedron, angles 84 to 96°]", "As": "2 Fe at 2.35 Å, 2 As at 2.57 and 2.59 Å and 1 Pr at 3.13 Å"}, "shortest_distances_of_other_pairs_Å": {"Pr–Fe": 3.6}, "lowest_mixture_of_other_formulas": [{"formula": "FeAs2", "space_group": "Pnnm", "share_of_atoms": 0.706, "formation_energy_eV_per_atom": -0.134, "structure_is_from": "the Materials Project"}, {"formula": "As", "share_of_atoms": 0.176}, {"formula": "PrAs", "space_group": "Fm-3m", "share_of_atoms": 0.118, "formation_energy_eV_per_atom": -1.77, "structure_is_from": "the Materials Project"}], "energy_above_that_mixture_meV_per_atom": -2}, "measured": ["The measured magnetic order is ferromagnetic, at 2 K, by magnetisation, on a single crystal (Sayles et al., Physical Review B, 2008). The calculation holds the 4f electrons of Pr in the core, and so leaves out their moments.", "The measured net moment is 2.3 μB per formula unit, in a field of 5.5 T, at 2 K, by magnetisation, on a single crystal (Sayles et al., Physical Review B, 2008). The calculation holds the 4f electrons of Pr in the core, and so leaves out their moments.", "The measured Curie temperature is 18 K, by magnetisation and heat capacity, on single crystals (Sayles et al., Physical Review B, 2008). The calculation holds the 4f electrons of Pr in the core, and so leaves out their moments.", "The measured resistivity is 300 μΩ cm, at 300 K, by four-wire measurement, on a single crystal (Sayles et al., Physical Review B, 2008).", "A real order can be non-collinear, or repeat over a longer distance than any of the few arrangements that are calculated.", "A measured moment includes the orbital part, which a calculation without spin–orbit coupling leaves out.", "Measured: Sommerfeld coefficient 20 mJ/(K²·mol of atoms) (filled skutterudite).", "Measured: band gap 0 eV (filled skutterudite, a metal, no gap)."], "structure": {"cell": {"a": 8.305}, "sites": [["Pr", "2a", 0, 0, 0], ["Fe", "8c", 0.25, 0.25, 0.25], ["As", "24g", 0, 0.155, 0.344]], "relaxed_in": "r²SCAN", "before_relaxation": {"source": "a calculated one from the Materials Project", "space_group": "Im-3", "cell": {"a": 8.303}, "sites": [["Pr", "2a", 0, 0, 0], ["Fe", "8c", 0.25, 0.25, 0.25], ["As", "24g", 0, 0.1553, 0.3439]]}}, "notes_on_the_results": {"notes": ["Through its 12 As, Pr shares faces with 8 Fe. Through its 6 As, Fe shares faces with 2 Pr, and corners with 6 Fe (Fe–As–Fe 124°).", "The formation energy is relative to double hcp Pr, ferromagnetic bcc Fe and black As (not its usual form).", "The relaxed crystal is itself among the listed phases, one from the Materials Project, and the Materials Project or the COD lists a sample in its space group.", "The magnetic order is undecided, since the lowest states are too close to rank with confidence. DFT often gives a metal weak moments, outside its 4f shells, that the real one lacks, so this one's may not be real. In the real crystal, ordered 4f spins can induce such weak moments, and set their order."]}, "run_times": {"relaxation_and_ground_state": ["The learned potential PET-OMat, first guess at the structure, which DFT may not use (17 atoms): 15 s on 4 vCPUs (AMD EPYC).", "Our DFT code, r²SCAN single point, 2 runs (17 atoms): 15 s (6×6×6 k-mesh, light settings) and 18 s (32 k-points, spin-polarised) on 4 vCPUs (AMD EPYC).", "Our DFT code, r²SCAN single point, 18 runs (spin-polarised): from 11 s (17 atoms, 6×6×6 k-mesh, light settings) to 4.3 min (68 atoms, 108 k-points) on 16 vCPUs (AMD EPYC), summing to 19 min.", "Our DFT code, r²SCAN relaxation, 7 runs (spin-polarised): from 15 s (17 atoms, 5×5×5 k-mesh, 5 steps) to 4.7 min (68 atoms, 4×4×4 k-mesh, 5 steps) on 16 vCPUs (AMD EPYC), summing to 11 min.", "Our DFT code, r²SCAN single point with band energies (17 atoms, 432 k-points, bands at 59 k-points, spin-polarised): 25 s on 16 vCPUs (AMD EPYC).", "Together these used 8.4 vCPU-hours."]}}